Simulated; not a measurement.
{"formula": "Sr6N3HI2", "space_group": "P-3m1", "property": "refractive index and optical absorption", "method": {"name": "r²SCAN+rVV10 by independent particles, moved to HSE06's gap, without excitons, local fields, phonons or spin–orbit coupling", "program": "dft", "known_error": "In our tests on 54 crystals with direct gaps over 1.2 eV, it missed the refractive index measured below the gap by 3% on average, while Abbe numbers were about a quarter too high, and absorption near the edge was often only half the measured."}, "notes": ["If p, d or f levels of I form a band edge, spin–orbit coupling mixes them, which can brighten a weak or forbidden transition, though not one that parity forbids.", "The onsets share the error of HSE06's gap. In our tests on 150 semiconductors to which it gave 1 to 4 eV, HSE06 missed the measured gap by 0.3 eV on average, and was up to about 1 eV too narrow in ionic ones.", "The remaining notes are on the crystal's structure and ground state.", "The gap in r²SCAN+rVV10 is typically 20 to 30% too narrow, by our tests."], "structure": {"cell": {"a": 3.937, "c": 21.612}, "sites": [["Sr", "2c", 0, 0, 0.2978], ["Sr", "2d", "1/3", "2/3", 0.0612], ["Sr", "2d", "1/3", "2/3", 0.5797], ["N", "1a", 0, 0, 0], ["N", "2d", "1/3", "2/3", 0.3589], ["H", "1b", 0, 0, 0.5], ["I", "2d", "1/3", "2/3", 0.8205]], "relaxed_in": "r²SCAN+rVV10", "starting_structure": "a calculated one, made by putting other elements into a structure from the Materials Project or the Crystallography Open Database and relaxing it with the learned potential PET-OMat"}, "values": {"refractive_index_at_long_wavelengths": 2.22, "electronic_permittivity": 4.92, "refractive_index_at_589_nm": 2.37, "refractive_index_at_589_nm_by_polarisation": {"across c": 2.34, "along c": 2.43}, "birefringence_at_long_wavelengths": 0.064, "birefringence_at_589_nm": 0.09, "abbe_number": 9.4, "onset_of_direct_absorption_at_1_per_μm_eV": 2.9, "onset_above_band_gap_eV": 0.04, "onset_of_direct_absorption_at_10_per_μm_eV": 3.34, "direct_absorption_at_589_nm_per_μm": 0, "efficiency_of_an_ideal_solar_cell_0.5_μm_thick_by_direct_absorption_percent": 5.6}, "ground_state": {"method": "r²SCAN+rVV10", "program": "dft", "energy_above_hull_meV_per_atom": 9, "magnetic_order": "none"}, "notes_on_the_results": {"notes": ["Every transition is moved up by 0.64 eV, which makes the least direct gap 2.88 eV, as in HSE06. That is also its band gap, to within 0.02 eV.", "The transition across r²SCAN+rVV10's least direct gap, at L, is weak: its Kane energy 2|p|²/m is 0.22 eV, as a mean over polarisations (0.21 across c and 0.23 along c). That is summed over the 3 transitions within about 0.03 eV of the lowest. The first transition at that point whose mean Kane energy is 1 eV or more lies 0.78 eV higher.", "The polarisations' onsets lie close together: their spread, from where one reaches 1 per μm to where all do, is 0.01 eV.", "Up to 10 eV, the mean ε₂, smoothed by 0.1 eV, has peaks of 5.7 at 3.9 eV, 4.5 at 5.3 eV, 4.6 at 6.0 eV and 6.1 at 7.8 eV.", "Sunlight (AM1.5G) offers 2.6 mA/cm² above the band gap of 2.87 eV, of which a film 500 nm thick on a mirror, with no reflection at its front, absorbs 2.4. With only the radiative loss of a perfect absorber with that gap, a film's efficiency would be 5.6%."]}, "run_times": {"this_property": ["HSE06 single point with band energies (12 atoms, 36 k-points, bands at 4 k-points): 26 s on 16 vCPUs (Intel Xeon).", "r²SCAN+rVV10 single point with independent-particle optics (12 atoms, 98 k-points, 139 bands, k·p interpolation between the k-points): 33 s on 4 vCPUs (AMD EPYC).", "r²SCAN+rVV10 single point with independent-particle optics (12 atoms, 98 k-points, 1 k-point for the optics, 51 empty bands): 16 s on 4 vCPUs (AMD EPYC).", "Together these used 10 vCPU-minutes."]}}